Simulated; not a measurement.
{"formula": "V2OF7", "space_group": "Cm", "property": "magnetic ordering temperature, exchange couplings and magnons", "method": {"name": "r²SCAN+U+rVV10 (U = 1 eV on V) fit to collinear orders' energies, with a classical Monte Carlo", "program": "The DFT code and UppASD 6.0.2", "known_error": "On oxides and fluorides with a U it was mostly too low, and came within a quarter of the measured ordering temperature for 7 of 9 in our first test but only 1 of 11 in a second, where it gave 0.1 to 2 times the measured one, and it was far too high for a ferromagnetic iodide."}, "notes": ["These values belong to the calculated collinear order, which may well not be the real one, and another order would have others.", "The couplings are from the energies of collinear orders, with the relaxed crystal held. 20 runs were made, in cells of up to 40 atoms. The k-meshes have 16 to 36 points.", "The model leaves out anisotropy, which can hold a collinear order against a small gain.", "The Curie–Weiss temperature is much rougher than an ordering temperature, and can have the wrong sign where couplings compete.", "A coupling's neighbours are the number of such pairs that an atom of its first site has, on average.", "With the same couplings, quantum spins S would have mean-field and Curie–Weiss temperatures (S + 1)/S times as large as these classical ones.", "With a U the couplings and magnons may still be too strong. Classical spins order too low, which can hide that in the temperature.", "An element's sites are numbered as they come in the structure.", "The remaining notes are on the crystal's structure and ground state.", "In our tests on five chlorides and bromides, the gap in r²SCAN with a U was up to 1.5 eV too narrow. We have tested no fluoride, whose gap may be several eV too narrow.", "r²SCAN+U+rVV10 can choose the wrong magnetic order, or give one to a crystal that really has none.", "A U can give moments to a compound with one d electron that really has none, as it does the metal SrVO₃, and VO₂, whose ions really pair."], "caution": "Some of these results are doubtful; see the notes after them.", "values": {"curie_temperature_K": null, "mean_field_temperature_K": null, "curie_weiss_temperature_K": -0.76, "model_keeps_the_order": false, "magnon_bandwidth_meV": null, "mean_spins_with_what_they_induce_μB": {"V1": 1.0}, "chief_couplings": [{"pair": "V1–V1", "distance_Å": 5.68, "neighbours": 4, "J_meV": 0.0}, {"pair": "V1–V1", "distance_Å": 5.74, "neighbours": 4, "J_meV": 0.0}, {"pair": "V1–V1", "distance_Å": 5.97, "neighbours": 2, "J_meV": -0.01}, {"pair": "V1–V1", "distance_Å": 6.71, "neighbours": 2, "J_meV": -0.11}, {"pair": "V1–V1", "distance_Å": 7.04, "neighbours": 2, "J_meV": 0.0}, {"pair": "V1–V1", "distance_Å": 9.23, "neighbours": 4, "J_meV": 0.0}]}, "structure": {"cell": {"a": 9.655, "b": 5.97, "c": 6.713, "beta": 133.16}, "sites": [["V", "2a", 0, 0, 0], ["V", "2a", 0.0295, 0, 0.5396], ["O", "2a", 0.2203, 0, 0.8459], ["F", "2a", 0.1388, 0, 0.3848], ["F", "2a", 0.7896, 0, 0.9306], ["F", "2a", 0.8692, 0, 0.6156], ["F", "4b", 0.0725, 0.269, 0.0251], ["F", "4b", 0.4554, 0.2282, 0.4212]], "relaxed_in": "r²SCAN+U+rVV10 (U = 1 eV on V)", "starting_structure": "a calculated one from the Alexandria database"}, "ground_state": {"method": "r²SCAN+U+rVV10", "program": "dft", "energy_above_hull_meV_per_atom": 74, "magnetic_order": "ferromagnetic", "kind_of_order_is_decided_in_this_method": false}, "notes_on_the_results": {"notes": ["They are fitted to E = −Σ J e·e over pairs of unit vectors, so a positive J favours parallel spins. There are 7 couplings, out to 9.2 Å, which take in those of longer bonds. Of the couplings, 1 is too small to tell from none, and taken as none. The fit misses the energies by 0.00 meV per spin, where those energies span 0.24 meV per spin. One of the orders lies 0.21 meV per spin below the calculated order.", "All of one atom's couplings add up to: V1 −0.20 meV.", "Cooled in UppASD, the model ends in a spiral or canted state, 0.21 meV per spin below this order. In that state the V1–V1 pairs at 5.97 Å that are parallel in this order have a mean cosine of −0.94, and the V1–V1 pairs at 6.71 Å that are parallel in this order have a mean cosine of −1.00.", "In a classical Monte Carlo (UppASD) the cooled state orders at 0.20 K, against 0.88 K in mean field. Since that state isn't the collinear order that was calculated, neither of its temperatures is given as a value. In one direction its order has next to no stiffness, since its layers or chains are hardly coupled or since couplings cancel, and a lone layer or chain of such spins never quite orders. So the Monte Carlo's figure is only an estimate: the temperature at which the order spreads across the finite sample that was simulated, or across one of its layers. Whether and where the real crystal orders would depend on its anisotropy and on quantum fluctuations, which are left out.", "The remaining notes are on the crystal's structure and ground state.", "Another structure of this formula, one from the Materials Project in space group Pc, lies 47 meV per atom below the crystal.", "The magnetic order is undecided, since the lowest states are too close to rank with confidence.", "The gap depends on the order: in r²SCAN+U+rVV10 and on the same k-points, another state, with opposed spins and no net moment, has a gap that is 0.11 eV wider."]}, "run_times": {"this_property": ["r²SCAN+U+rVV10 single point, 20 runs (spin-polarised): from 8 s (20 atoms, 36 k-points) to 25 s (40 atoms, 16 k-points) on 16 vCPUs (AMD EPYC), summing to 5.5 min.", "UppASD, classical Heisenberg Monte Carlo temperature scan with the model's ground state (1 spin and 9 couplings per cell, supercells of some thousands of spins): 75 s on 16 vCPUs (AMD EPYC).", "Together these used 1.8 vCPU-hours."]}}